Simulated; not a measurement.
{"formula": "Zn5GaAl2", "space_group": "Pbam", "property": "electric field gradients and quadrupole couplings", "method": {"name": "r²SCAN", "program": "dft", "known_error": "In our tests on 74 crystals, 83 quadrupole couplings of various elements lay typically 10% from the measured ones, and within 25% four times in five, though small ones can be far off."}, "caution": "Some of these results are doubtful; see the notes after them.", "structure": {"cell": {"a": 5.597, "b": 11.083, "c": 3.914}, "sites": [["Zn", "2a", 0, 0, 0], ["Zn", "4g", 0.0003, 0.2466, 0], ["Zn", "4h", 0.2464, 0.1268, 0.5], ["Ga", "2c", 0, 0.5, 0], ["Al", "4h", 0.2493, 0.8742, 0.5]], "relaxed_in": "r²SCAN", "starting_structure": "a calculated one from the Alexandria database"}, "values": {"sites": null}, "ground_state": {"method": "r²SCAN", "program": "dft", "energy_above_hull_meV_per_atom": 52, "magnetic_order": "none"}, "notes_on_the_results": {"notes": ["The gradients are for atoms at rest. Vzz is the tensor's principal value of largest size, in 10²¹ V/m², and η its asymmetry. C_Q is the size of eQVzz/h, for ²⁷Al, which has spin 5/2 and Q = +146.6 mb (Stone, IAEA, INDC(NDS)-0833, 2021). A site's number counts its element's sites in the structure's order. None is given as a value, since a gradient at Al didn't settle.", "The gradient at Al didn't settle, since its Vzz of about −0.13 changes by 0.04 on a coarser mesh of k-points.", "Vzz at other sites: Zn1 +1.08, Zn2 +0.71, Zn3 +0.79, Ga +2.17.", "At another element's site that isn't called unsure, a coarser mesh of k-points may change the gradient by up to a quarter, or by 0.04 × 10²¹ V/m² where it is small."]}, "run_times": {"this_property": ["r²SCAN single point with electric field gradients, 2 runs (16 atoms): 14 s (378 k-points) and 21 s (800 k-points) on 16 vCPUs (AMD EPYC)."]}}